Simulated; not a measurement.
{"formula": "Li6UO6", "space_group": "R-3m", "property": "vacancy", "of": {"defect": "Li vacancy", "charge": 0}, "method": {"name": "r²SCAN supercell, relaxed in a fixed cell", "program": "dft", "known_error": "In 25 pure metals the vacancy's energy was 0.3 eV from the measured one on average and up to 1.1 eV off, and five vacancies other than O's in compounds with a gap were 0.2 to 1.1 eV too low; no alloy or metallic compound was checked, and of magnetic compounds only two oxides, whose O vacancies were 0.3 and 0.9 eV too high."}, "notes": ["It is in a supercell of 78 atoms that repeats every 10.0 Å.", "In the compound the chemical potential of Li is at most its element's, and wherever it is lower, the vacancy costs less by as much.", "Only the neutral defect was calculated, though in a crystal with a gap a charged one may cost less.", "The values leave out spin–orbit coupling.", "The remaining notes are on the crystal's structure and ground state.", "Where empty 5f levels set the gap, that in r²SCAN can be far narrower than a hybrid functional's, and we haven't tested it against measurement.", "With spin–orbit coupling a gap in r²SCAN is usually too narrow, so it needn't be nearer the real one than the gap without."], "caution": "Some of these results are doubtful; see the notes after them.", "structure": {"cell": {"a": 8.368, "c": 7.353}, "sites": [["Li", "18f", 0.3551, 0, 0], ["U", "3a", 0, 0, 0], ["O", "18h", 0.1241, 0.8759, 0.1456]], "relaxed_in": "r²SCAN", "starting_structure": "a calculated one from the Materials Project"}, "values": {"formation_energy_with_its_atom_put_in_its_element_eV": 4.63, "the_same_with_no_atom_moved_eV": 5.11, "element_as": "bcc Li (space group Im-3m)", "change_of_net_moment_muB": 1.0}, "ground_state": {"method": "r²SCAN", "program": "dft", "energy_above_hull_meV_per_atom": 0, "magnetic_order": "none"}, "notes_on_the_results": {"notes": ["Relaxing moves the nearest atoms: 4 O by 0.16 Å outwards on average.", "The crystal's gap in r²SCAN is 2.39 eV, and the vacancy leaves 1.0 empty states about 0.1 eV above the valence band.", "Many real oxides, nitrides and halides trap a hole on one or two anions beside a cation's vacancy, and a functional without exact exchange tends to spread it. So such a vacancy's empty levels may lie much deeper in the gap, and nothing here shows that it is a shallow acceptor.", "A learned potential (PET-OMat) gave DFT its first guess, and found no other low minimum by pushing the atoms around this vacancy."]}, "run_times": {"this_property": ["The learned potential PET-OMat, relaxations of a supercell with a vacancy (77 atoms, 1 defect position): 89 s on 16 vCPUs (AMD EPYC).", "r²SCAN relaxation in a fixed cell, 3 runs (8 k-points): from 19 s (77 atoms, 4 steps) to 49 s (77 atoms, spin-polarised, 4 steps) on 16 vCPUs (AMD EPYC), summing to 87 s.", "r²SCAN single point, 4 runs (77 atoms, spin-polarised): from 25 s (8 k-points) to 72 s (3×3×3 k-mesh) on 16 vCPUs (AMD EPYC), summing to 2.6 min.", "r²SCAN single point, 2 runs (13 atoms): 7 s (48 k-points) and 16 s (162 k-points) on 4 vCPUs (AMD EPYC).", "Together these used 90 vCPU-minutes.", "Its runs, timed or not, include those on the perfect crystal, but not any shared ones behind its element's energy."]}}